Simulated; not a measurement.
{"formula": "Mg4Te3S", "space_group": "Pmn2_1", "property": "point defect", "of": {"defect": "interstitial Mg"}, "method": {"name": "r²SCAN+rVV10 supercell at one k-point, searched from several starting structures in PBEsol, corrected for its size, and set against HSE06's band edges", "program": "VASP 6.6.1, with our DFT code for the band edges and the permittivity, and pydefect 0.10.1 for the correction", "known_error": "This sort of defect wasn't checked systematically, but donors' levels deeper than 0.1 eV were 0.4 eV from measured ones on average, and anion vacancies' 0.6 eV; formation energies were 0.5 eV off for Schottky and Frenkel pairs, nearly all in halides, and a like calculation of neutral oxygen vacancies was 0.8 eV off."}, "notes": ["Charges from +2 to 0 were calculated, in a supercell of 48 atoms whose images lie 10.5 Å apart. There, at one mean-value k-point, away from Γ, VASP relaxed seven defect structures with PBEsol, and then, with r²SCAN+rVV10, the best at each charge that the defect held. A relaxation stops, often at its first step in the second functional, once it is predicted to gain under 4 meV more in the first or 8 meV in the second, and that gain is counted. One that runs out of steps may have up to 50 meV left. The size correction (after Kumagai and Oba) uses a static permittivity of 7.1 to 7.6 by axis.", "Only its likeliest places were calculated, so a lower one may have been missed. Only the nearest neighbours are listed, so longer bonds may be left out. HSE06 often makes so wide a gap too narrow, by a few tenths of an eV or, in the widest, by over 2 eV, so levels may lie further from one edge or both than is given, and one just inside the true gap may be missed. The edges' error also passes into the formation energies of charged states, and of those with a shallow or localised carrier.", "The remaining notes are on the crystal's structure and ground state.", "The gap in r²SCAN+rVV10 is typically 20 to 30% too narrow, by our tests.", "With spin–orbit coupling a gap in r²SCAN+rVV10 is usually too narrow, so it needn't be nearer the real one than the gap without."], "caution": "Some of these results are doubtful; see the notes after them.", "structure": {"cell": {"a": 8.837, "b": 7.648, "c": 7.172}, "sites": [["Mg", "2a", 0, 0.1335, 0], ["Mg", "2a", 0, 0.8259, 0.4546], ["Mg", "4b", 0.2308, 0.6783, 0.0009], ["Te", "2a", 0, 0.1581, 0.6114], ["Te", "4b", 0.2481, 0.3301, 0.1127], ["S", "2a", 0, 0.8285, 0.1112]], "relaxed_in": "r²SCAN+rVV10", "starting_structure": "a calculated one from the Alexandria database"}, "values": {"host_band_gap_eV": 3.34, "stable_charges": [2, 1, 0], "further_charges_may_be_stable": true, "transition_levels": [{"charges": "+2/+1", "above_valence_band_eV": 2.2, "below_conduction_band_eV": 1.14}, {"charges": "+1/0", "above_valence_band_eV": 2.83, "below_conduction_band_eV": 0.51}], "formation_energy_with_fermi_level_at_valence_band_top_eV": {"+2": -2.66, "+1": -0.46, "0": 2.36}, "formation_energy_with_fermi_level_in_mid_gap_eV": 0.68, "growth_for_these_energies": {"favours_the_defect": "most", "chemical_potentials_from_elements_at_0_K_eV": {"Mg": 0.0}, "in_equilibrium_with": ["the phases into which the crystal would decompose, in its place", "elemental Mg"]}, "opposite_growth": {"chemical_potentials_from_elements_at_0_K_eV": {"Mg": -1.97}, "in_equilibrium_with": ["the phases into which the crystal would decompose, in its place", "solid MgTe from the Materials Project", "solid MgTe₂ from the Materials Project"], "adds_to_formation_energy_eV": 1.97}, "unpaired_electrons": {"+2": 0, "+1": 1, "0": 0}, "capture_of_a_carrier": {"charge_before": 1, "captures": "hole", "zero_phonon_line_eV": 2.2, "relaxation_energy_eV": 0.62, "mean_phonon_energy_meV": 25, "huang_rhys_factor": 25.3, "classical_barrier_to_nonradiative_capture_eV": 1.01, "emission_peak_if_radiative_eV": 1.58, "emission_width_at_300_K_eV": 0.44}}, "ground_state": {"method": "r²SCAN+rVV10", "program": "our DFT code", "energy_above_hull_meV_per_atom": 28, "magnetic_order": "none"}, "notes_on_the_results": {"notes": ["Aligned by the mean electrostatic potential, HSE06's valence-band top lies 0.30 eV below r²SCAN+rVV10's, and its conduction-band bottom 0.01 eV below r²SCAN+rVV10's, whose gap is 3.05 eV with the supercell's settings. These values leave out spin–orbit coupling, which narrows the ground state's gap by 0.18 eV. Unless it is said below, a deep level stays put while those edges move, so its depth changes by that edge's shift.", "At a charge of +2, it has 5 Te at 2.90 to 3.10 Å, 3 Mg at 3.15 to 3.20 Å and 1 S at 3.16 Å. At a charge of +1, with one unpaired electron and 42% of the atoms' spin on one Mg, it has 4 Te at 2.77 to 3.37 Å and 3 Mg at 3.01 to 3.23 Å. At a charge of 0, it has 3 Te at 2.77 to 3.02 Å and 3 Mg at 2.81 to 3.24 Å.", "These energies put the crystal 28 meV per atom above its competing phases of other formulas, which is within the functional's error, so it is taken as level with them, which narrows the chemical potentials' range or fixes them.", "At a charge of +1 the defect can capture a hole from the valence-band top, which frees 2.20 eV. The atoms then move, by 6.7 amu^½ Å in mass-weighted distance, and give 0.62 eV to phonons, so the emission peaks at 1.58 eV. Of that relaxation, 0.12 eV is the correction for the cell's size, mostly for the ions' polarisation beyond it. The motion and its forces are only those within the cell. By the forces that set off that motion, the phonons' mean energy is 25 meV, and so the Huang–Rhys factor is 25. That makes the band 0.29 eV wide at half its height in the cold, and 0.44 eV at 300 K. The two states' parabolas cross 1.0 eV up, which is the classical barrier to capture without light. Any error in HSE06's gap passes into these energies. Stiff modes rule the phonons' mean energy, so the Huang–Rhys factor is a lower bound. In our tests in GaN, this method's emission peaks were 0.15 to 0.9 eV too low.", "No run was made at a negative charge, since the search stops where PBEsol shows no level of the defect's own for more electrons, so such a state isn't ruled out.", "With the Fermi level less than 1.33 eV above the valence-band top its energy is below zero, so it would form until it had pushed the Fermi level back.", "The remaining notes are on the crystal's structure and ground state.", "Learned potentials relaxed some other structures of this formula and put them higher, and DFT didn't calculate them, so one may still be lower."]}, "run_times": {"this_property": ["Our DFT code, r²SCAN single point, 2 runs (16 atoms): 15 s (24 k-points) and 38 s (96 k-points) on 4 vCPUs (AMD EPYC).", "Our DFT code, r²SCAN single point with band energies (16 atoms, 24 k-points, bands at 57 k-points): 16 s on 16 vCPUs (AMD EPYC).", "Our DFT code, r²SCAN single point with band energies, 2 runs (16 atoms): 25 s (24 k-points, bands at 11 k-points) and 28 s (54 k-points, bands at 4 k-points) on 4 vCPUs (AMD EPYC).", "Our DFT code, HSE06 single point with band energies (16 atoms, 3×3×3 k-mesh, bands at 3 k-points): 2.4 min on 16 vCPUs (AMD EPYC).", "Our DFT code, r²SCAN DFPT Γ-point phonons, permittivity and Born charges with their ground state (16 atoms, 24 k-points, further k-points of its own for the field's response): 1.7 min on 16 vCPUs (AMD EPYC).", "pydefect, finite-size charge corrections, 9 runs: 2 to 3 s each on 4 vCPUs, summing to 23 s.", "Its runs, timed or not, include those on the perfect crystal, and any on an element, but not those behind its hull of competing phases."]}}